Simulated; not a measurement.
{"formula": "Ba(ClO3)2·H2O", "space_group": "C2/c", "property": "point defect", "of": {"defect": "O vacancy", "site": ["O", "4e", 0, 0.8008, 0.25]}, "method": {"name": "r²SCAN supercell at one k-point, searched from several starting structures in PBEsol, corrected for its size, and set against HSE06's band edges", "program": "VASP 6.6.1, with our DFT code for the band edges and the permittivity, and pydefect 0.10.1 for the correction", "known_error": "Seven anion vacancies' levels were 0.6 eV from measured ones on average; formation energies were 0.5 eV off for Schottky and Frenkel pairs, nearly all in halides, and a like calculation of neutral oxygen vacancies was 0.8 eV off."}, "notes": ["The remaining notes are on the crystal's structure and ground state.", "The gap in r²SCAN is typically 20 to 30% too narrow, by our tests."], "caution": "Some of these results are doubtful; see the notes after them.", "values": {"host_band_gap_eV": 7.1, "stable_charges": [0], "further_charges_may_be_stable": true, "transition_levels": [], "formation_energy_with_fermi_level_at_valence_band_top_eV": {"0": 3.19}, "formation_energy_with_fermi_level_in_mid_gap_eV": 3.19, "growth_for_these_energies": {"chemical_potentials_from_elements_at_0_K_eV": {"O": 0.0}, "in_equilibrium_with": ["the phases into which the crystal would decompose, in its place", "solid BaCl₂ from the Materials Project", "solid BaCl₂·2H₂O from the Materials Project", "solid Ba(OH)Cl·2H₂O from the Materials Project"]}}, "structure": {"cell": {"a": 12.572, "b": 7.858, "c": 8.922, "beta": 131.6}, "sites": [["Ba", "4e", 0, 0.1441, 0.25], ["H", "8f", 0.0419, 0.2715, 0.8651], ["Cl", "8f", 0.1953, 0.4755, 0.6928], ["O", "4e", 0, 0.8008, 0.25], ["O", "8f", 0.1153, 0.3605, 0.1191], ["O", "8f", 0.1523, 0.0174, 0.6364], ["O", "8f", 0.191, 0.4106, 0.5306]], "relaxed_in": "r²SCAN", "starting_structure": "a measured one from the Crystallography Open Database"}, "ground_state": {"method": "r²SCAN", "program": "our DFT code", "energy_above_hull_meV_per_atom": 97, "magnetic_order": "none"}, "notes_on_the_results": {"notes": ["Charges from +2 to 0 were calculated, in a supercell of 96 atoms whose images lie 11.9 Å apart. There, at one mean-value k-point, away from Γ, VASP relaxed eight defect structures with PBEsol, and then, with r²SCAN, the best at each charge that the defect held. A relaxation stops, often at its first step in the second functional, once it is predicted to gain under 4 meV more in the first or 8 meV in the second, and that gain is counted. One that runs out of steps may have up to 50 meV left. The size correction (after Kumagai and Oba) uses a static permittivity of 6.2 to 7.9 by axis. Of the four sites that O has, only three were calculated.", "Aligned by the mean electrostatic potential, HSE06's valence-band top lies 0.79 eV below r²SCAN's, and its conduction-band bottom 0.47 eV above r²SCAN's, whose gap is 5.84 eV with the supercell's settings. Unless it is said below, a deep level stays put while those edges move, so its depth changes by that edge's shift.", "The defect is neutral at every Fermi level, with no level in the gap.", "At a charge of 0, its 2 nearest H (at first 0.97 Å away) move about 0.55 Å inwards.", "By these energies the crystal can't form from Cl₂, H₂ and O₂ at 1000 K and 1 bar (−1.20 eV for Cl, −0.71 eV for H and −1.10 eV for O), so, of the growths that its competing phases allow, the one that needs the least of those gases is taken, whether or not it is the best. These energies put the crystal 82 meV per atom above its competing phases of other formulas, so it is taken as level with them, which narrows the chemical potentials' range or fixes them.", "It didn't settle on every site, so a lower one may have been missed. No run was made at a negative charge, since the search stops where PBEsol shows no level of the defect's own for more electrons, so such a state isn't ruled out.", "No growth is in equilibrium with so unstable a crystal. Its own atoms' chemical potentials are on average 0.08 eV higher than those that are used, and one element's may be many times that, which would shift the formation energies, but not the levels.", "HSE06 often makes so wide a gap too narrow, by a few tenths of an eV or, in the widest, by over 2 eV, so levels may lie further from one edge or both than is given, and one just inside the true gap may be missed. The edges' error also passes into the formation energies of charged states, and of those with a shallow or localised carrier."]}, "run_times": {"this_property": ["Our DFT code, r²SCAN single point (24 atoms, 3×3×3 k-mesh): 10 s on 4 vCPUs (Intel Xeon).", "Our DFT code, HSE06 single point with band energies (24 atoms, 16 k-points, bands at 4 k-points): 65 s on 16 vCPUs (AMD EPYC).", "Our DFT code, r²SCAN single point with band energies (24 atoms, 60 k-points, bands at 4 k-points): 9 s on 16 vCPUs (Intel Xeon).", "Our DFT code, r²SCAN DFPT Γ-point phonons, permittivity and Born charges with their ground state (24 atoms, 3×3×3 k-mesh, further k-points of its own for the field's response): 28 s on 16 vCPUs (AMD EPYC).", "pydefect, finite-size charge corrections, 3 runs: 2 to 4 s each on 4 vCPUs (AMD EPYC), summing to 10 s.", "Its runs, timed or not, include those on the perfect crystal, and any on an element, but not those behind its hull of competing phases."]}}